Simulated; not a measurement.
{"formula": "HfNbMn2", "space_group": "I4/mmm", "property": "magnetocrystalline anisotropy and orbital moments", "method": {"name": "r²SCAN with spin–orbit coupling, in the projected form, by second variation, summed by tetrahedra", "program": "dft", "known_error": "On 20 ferromagnetic metals in our tests, given their measured structures and orders, it had the measured easy direction for 16 and the anisotropy constant within a factor of two for 10, but another order can reverse its sign. r²SCAN has no unique form for spins that can tilt. On 60 random magnets with small cells, in the DFT code but with smearing, older PAW data and coarser k-meshes, the spin–orbit part in its multicollinear form, which we trust less, differed from the projected form's by a median of 21%, and had the other sign for 6. In the projected form, second variation came within 10% of self-consistent runs for 56 of the 58 of those that had both."}, "notes": ["These values belong to the calculated collinear order, which may well not be the real one, and another order would have others.", "The remaining notes are on the crystal's structure and ground state.", "r²SCAN can give a metal moments that are too large, or that the real one lacks, and can choose the wrong order.", "r²SCAN's large moments on Mn made several metals' volumes over 5% too large in our tests."], "caution": "Some of these results are doubtful; see the notes after them.", "values": {"anisotropy_constant_MJ_per_m3": -0.44, "anisotropy_energy_meV_per_magnetic_atom": -0.095, "easy_plane_at_right_angles_to": "c", "direction_is_clear_of_the_k_point_error": true, "orbital_moments_μB": {"spins along c": {"Mn": -0.013}, "spins along a": {"Mn": -0.007}}}, "structure": {"cell": {"a": 4.166, "c": 7.847}, "sites": [["Hf", "2a", 0, 0, 0], ["Nb", "2b", 0, 0, 0.5], ["Mn", "4d", 0, 0.5, 0.25]], "relaxed_in": "r²SCAN", "starting_structure": "a calculated one from the Alexandria database"}, "ground_state": {"method": "r²SCAN", "program": "dft", "energy_above_hull_meV_per_atom": 125, "magnetic_order": "antiferromagnetic"}, "notes_on_the_results": {"notes": ["In the calculated order, spins are parallel out to 2.95 Å, and opposed in all of the Mn–Mn pairs at 3.92 Å and in none at 4.17 Å. The real crystal's pattern can be another.", "Spin–orbit coupling is added to the collinear state by second variation. In r²SCAN the spin moments within atomic spheres are Mn ±3.50 μB.", "The spins lie in the plane at right angles to c. Along c they cost 0.095 meV per magnetic atom more, so K = −0.44 MJ/m³, to within about 0.06 from the k-points and how they are summed.", "In meV per magnetic atom, the energy along a less that along c is made of +0.045 from spin–orbit coupling in second variation with smearing, +0.015 from removing the smearing and −0.155 from the dipolar fields between the atoms (without a sample's shape). Half the change in each element's spin–orbit energy is Hf −0.268, Nb +0.205, Mn +0.143. That splits what two elements cause together equally between them, and would add up to the first part if second order were exact.", "Orbital moments are means over a site's atoms, projected on orthogonalised (Löwdin) atomic orbitals, in second variation, and positive where parallel to the atom's spin.", "The elements' parts nearly cancel, so second variation may be far off a self-consistent result.", "The dipolar part is summed over the spin density of the run without spin–orbit coupling. It leaves out each atom's field on itself, taking an atom to be all the points that lie nearest to it. With touching spheres as the atoms, it would be −0.156 meV per magnetic atom, in place of −0.155.", "In its projected form, r²SCAN sees the spin density only along the direction that is being tested, so a tilt of the spins away from that direction has no exchange field.", "By the DFT code's own check, second variation's spin–orbit part may be off even in sign, through terms of higher order in the coupling or too coarse a k-mesh.", "The finest k-mesh has 10,935 points. The directions' energies are summed on it by tetrahedra, which have no smearing but converge more slowly with the k-mesh. The density, the spin and orbital moments and the elements' shares have a Gaussian smearing of 0.1 eV. The PAW data and the cutoff, of 528 eV, are the defaults of the DFT code.", "The anisotropy is for 0 K, and includes the dipolar energy. We haven't tested the orbital moments against measurements. The anisotropy belongs to the distorted crystal, and can be quite different in space group Fm-3m, with which the relaxation began.", "The remaining notes are on the crystal's structure and ground state.", "The crystal's relaxation began in space group Fm-3m with 4 atoms in the primitive cell, and didn't keep that symmetry."]}, "run_times": {"this_property": ["r²SCAN single point (8 atoms, 405 k-points, spin-polarised): 26 s on 4 vCPUs (Intel Xeon).", "NumPy and SciPy, dipolar sum over the spin density: 5 s on 4 vCPUs (Intel Xeon).", "r²SCAN single point with force-theorem magnetic anisotropy, continued from the converged state, 2 runs (8 atoms, 405 k-points, spin-polarised): 4.4 min (3,240-point k-mesh for the non-self-consistent bands) and 9.4 min (10,935-point k-mesh for the non-self-consistent bands) on 4 vCPUs (Intel Xeon).", "Together these used 57 vCPU-minutes."]}}